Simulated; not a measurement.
{"formula": "CsTlPb2Cl6", "space_group": "Amm2", "property": "effective masses", "method": {"name": "r²SCAN+rVV10 without spin–orbit coupling or phonons, as the bare bands' conductivity masses, averaged over each edge's carriers at 300 K", "program": "The DFT code and BoltzTraP2 26.3.1", "known_error": "Without spin–orbit coupling, masses in compounds of Tl, Pb, Bi, Po or At can be far off, and in our tests on two lead chalcogenides were about four times the measured ones or more."}, "notes": ["A carrier's mass is the harmonic mean over directions.", "The distance to the next band is the least at one k-point, among the states within 0.1 eV of the edge.", "Spin–orbit coupling on its heavy atoms can change the masses markedly.", "Coordinates of k are in the reciprocal axes of the conventional cell.", "The remaining notes are on the crystal's structure and ground state.", "Without spin–orbit coupling, the gap in r²SCAN+rVV10 of a halide of Tl or Pb is typically about 10% too narrow.", "With spin–orbit coupling a gap in r²SCAN+rVV10 is usually too narrow, so it needn't be nearer the real one than the gap without."], "caution": "The crystal's structure or ground state is in some doubt; see the notes after the results.", "structure": {"cell": {"a": 5.67, "b": 10.913, "c": 10.903}, "sites": [["Cs", "2a", 0, 0, 0], ["Tl", "2a", 0, 0, 0.4397], ["Pb", "4e", 0.5, 0.2436, 0.727], ["Cl", "2b", 0.5, 0, 0.2895], ["Cl", "2b", 0.5, 0, 0.6338], ["Cl", "4d", 0, 0.2277, 0.2496], ["Cl", "4e", 0.5, 0.1795, 0.979]], "relaxed_in": "r²SCAN+rVV10", "starting_structure": "a calculated one, made by putting other elements into a structure from the Materials Project or the Crystallography Open Database and relaxing it with the learned potential PET-OMat"}, "values": {"electron_mass_mₑ": 0.43, "electron_masses_by_direction_mₑ": {"along a": 0.17, "along b": 1.3, "along c": 4.1}, "electron_density_of_states_mass_mₑ": 0.88, "effective_density_of_conduction_states_at_300_K_per_cm3": 2.1e+19, "conduction_bottom_at": "zone-boundary point k = (0.5, 0, 0)", "distance_to_the_next_conduction_band_eV": 0.15, "hole_mass_mₑ": 0.37, "hole_masses_by_direction_mₑ": {"along c": 0.33, "along a": 0.34, "along b": 0.46}, "hole_density_of_states_mass_mₑ": 0.36, "effective_density_of_valence_states_at_300_K_per_cm3": 5.4e+18, "valence_top_at": "zone-boundary point k = (0.5, 0, 0)", "distance_to_the_next_valence_band_eV": 1.17}, "ground_state": {"method": "r²SCAN+rVV10", "program": "dft", "energy_above_hull_meV_per_atom": 53, "magnetic_order": "none"}, "notes_on_the_results": {"notes": ["The remaining notes are on the crystal's structure and ground state.", "The crystal's relaxation moved far from the starting structure."]}, "run_times": {"this_property": ["r²SCAN+rVV10 single point with band energies, 6 runs (10 atoms, 36 k-points): from 10 s (bands at 39 k-points) to 44 s (bands at 320 k-points) on 16 vCPUs, summing to 2.0 min.", "BoltzTraP2, band interpolation and Boltzmann transport (10 atoms, 4 bands, 676 irreducible k-points): 12 s on 4 vCPUs (Intel Xeon).", "Together these used 34 vCPU-minutes."]}}